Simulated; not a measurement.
{"formula": "Mg3Pt2Zn2", "space_group": "C2/m", "property": "relaxed structure and formation energy", "method": {"name": "r²SCAN", "program": "our DFT code", "known_error": "On alloys and other crystals with few anions or none in our tests, it missed measured formation enthalpies by 0.05 eV per atom and volumes by 1.5% on average. Its competing phases and elements may have used any of our builds. Put on one zero, their energies agreed within 0.13 meV per atom in nine of ten, but about one magnetic run in fifty ended in another state."}, "notes": ["A learned potential took the relaxation's first steps, and DFT finished it. No distortion of lower symmetry was looked for, except any that an order of spins or orbitals brings, so the crystal may be unstable against one.", "The values with spin–orbit coupling rest on a further run, with no atom moved. All the others leave it out. In our tests on six compounds, our DFT code and VASP differed by 0.01 eV per atom on average in the coupling's effect on the formation energy.", "The hull is built from a list of measured and predicted phases of these elements, in the same method. Most of those were relaxed by a learned potential and then loosely by DFT, which in a few left the potential's cell as it was.", "In our tests the cohesive energies of 22 transition metals missed by 0.4 eV per atom on average, and a compound carries its elements' errors in proportion.", "The states at the Fermi level are averaged over about 0.1 eV.", "A label such as Mg1 counts that element's sites, in the structure's order.", "The formation energy is relative to hcp Mg, fcc Pt and hcp Zn.", "Our list of phases has no other structure of this formula, so none was compared."], "caution": "Some of these results are doubtful; see the notes after them.", "values": {"formation_energy_eV_per_atom": -0.542, "energy_above_hull_meV_per_atom": 105, "cohesive_energy_eV_per_atom": 3.32, "band_gap_eV": 0.0, "states_at_fermi_level_per_eV_per_atom": 0.3, "unenhanced_sommerfeld_coefficient_mJ_per_K2_per_mol_of_atoms": 0.71, "density_g_per_cm3": 8.99, "volume_Å3_per_atom": 15.66, "magnetic_order": "none", "formation_energy_with_spin_orbit_eV_per_atom": -0.523, "band_gap_with_spin_orbit_eV": 0.0, "states_at_fermi_level_with_spin_orbit_per_eV_per_atom": 0.31, "dimensions_of_bonding": 3, "is_polar": false, "nearest_neighbours_Å": {"Pt–Zn": 2.65, "Mg–Zn": 2.72, "Mg–Mg": 2.73}, "neighbours": {"Mg1": "6 Zn at 2.72 Å, 2 Mg at 2.76 Å and 6 Pt (2 at 3.04 and 4 at 3.07 Å)", "Mg2": "4 Mg (2 at 2.73, 1 at 2.74 and 1 at 2.76 Å), 6 Pt (3 at 2.75, 1 at 3.25 and 2 at 3.29 Å) and 4 Zn (1 at 2.80, 1 at 3.09 and 2 at 3.12 Å)", "Pt": "4 Zn (3 at 2.65 and 1 at 2.68 Å), 9 Mg at 2.75 to 3.29 Å and 1 Pt at 3.12 Å", "Zn": "4 Pt (3 at 2.65 and 1 at 2.68 Å) and 7 Mg at 2.72 to 3.12 Å"}, "shortest_distances_of_other_pairs_Å": {"Zn–Zn": 3.18}, "lowest_mixture_of_other_formulas": [{"formula": "Mg2PtZn3", "space_group": "R-3m", "share_of_atoms": 0.429, "formation_energy_eV_per_atom": -0.485, "structure_is_from": "Alexandria"}, {"formula": "Mg3Pt2", "space_group": "C2/c", "share_of_atoms": 0.357, "formation_energy_eV_per_atom": -0.82, "structure_is_from": "our own calculations"}, {"formula": "MgPtZn", "space_group": "Imma", "share_of_atoms": 0.214, "formation_energy_eV_per_atom": -0.683, "structure_is_by_analogy": true}], "energy_above_that_mixture_meV_per_atom": 105}, "structure": {"cell": {"a": 7.6, "b": 4.415, "c": 7.029, "beta": 111.62}, "sites": [["Mg", "2a", 0, 0, 0], ["Mg", "4i", 0.1412, 0, 0.4227], ["Pt", "4i", 0.4207, 0, 0.2613], ["Zn", "4i", 0.2836, 0, 0.8518]], "relaxed_in": "r²SCAN", "before_relaxation": {"source": "a calculated one from the Alexandria database", "space_group": "C2/m", "cell": {"a": 7.553, "b": 4.547, "c": 7.185, "beta": 113.88}, "sites": [["Mg", "2a", 0, 0, 0], ["Mg", "4i", 0.1443, 0, 0.4234], ["Pt", "4i", 0.4249, 0, 0.2628], ["Zn", "4i", 0.2823, 0, 0.8526]]}}, "notes_on_the_results": {"notes": ["In a separate calculation of its elastic constants at 0 K, a strain lowered the structure's energy, so it came out mechanically unstable. These values are for it undistorted.", "The crystal's structure is within 0.1 Å of space group R-3m.", "No lower state came from starting with parallel spins."]}, "run_times": {"relaxation_and_ground_state": ["The learned potential PET-MAD, first guess at the structure, which DFT may not use (7 atoms): 16 s on 4 vCPUs (AMD EPYC).", "Our DFT code, r²SCAN single point, 5 runs (7 atoms): from 11 s (300 k-points, light settings) to 28 s (768 k-points) on 4 vCPUs (Intel Xeon), summing to 1.7 min.", "Our DFT code, r²SCAN relaxation, 2 runs (7 atoms): 10 s (360 k-points, 4 steps) and 26 s (768 k-points, 7 steps) on 16 vCPUs (Intel Xeon).", "Our DFT code, r²SCAN single point with band energies (7 atoms, 405 k-points, bands at 516 k-points): 8 s on 16 vCPUs (AMD EPYC).", "Our DFT code, r²SCAN single point with density of states (7 atoms, 196 k-points, 1,568-point k-mesh for the density of states): 13 s on 16 vCPUs (Intel Xeon).", "Our DFT code, r²SCAN+SOC single point with density of states (7 atoms, 196 k-points, 1,568-point k-mesh for the density of states): 50 s on 16 vCPUs (Intel Xeon).", "Together these used 36 vCPU-minutes."]}}